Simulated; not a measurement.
{"formula": "Y4RhCu3", "space_group": "Pmm2", "property": "plasma frequency and Fermi velocity", "method": {"name": "r²SCAN", "program": "The DFT code and BoltzTraP2 26.3.1", "known_error": "In our tests on 28 metals, its plasma frequencies missed the measured ones by 13% in the median and were mostly too high, most of all in the magnets Fe and FeSn, at 1.7 and 2.6 times the measured."}, "notes": ["BoltzTraP2 interpolated the bands from 225 irreducible k-points. The sums over the Fermi surface are at 300 K, without spin–orbit coupling. The plasma frequency is Drude's, unscreened. All electrons are taken to have one mean free path λ, which isn't calculated. Correlations that make electrons heavier are left out."], "structure": {"cell": {"a": 3.781, "b": 4.399, "c": 10.318}, "sites": [["Y", "1a", 0, 0, 0], ["Y", "1b", 0, 0.5, 0.2843], ["Y", "1c", 0.5, 0, 0.5104], ["Y", "1d", 0.5, 0.5, 0.7823], ["Rh", "1a", 0, 0, 0.7245], ["Cu", "1b", 0, 0.5, 0.5699], ["Cu", "1c", 0.5, 0, 0.214], ["Cu", "1d", 0.5, 0.5, 0.0755]], "relaxed_in": "r²SCAN", "starting_structure": "a calculated one from the Alexandria database"}, "values": {"plasma_frequency_eV": 3.37, "rms_fermi_velocity_1e5_m_per_s": 4.0, "resistivity_times_mean_free_path_1e-16_ohm_m2": 18.6, "lowest_plasma_frequency_eV": 2.29, "highest_plasma_frequency_eV": 3.92, "resistivity_times_mean_free_path_along_best_axis_1e-16_ohm_m2": 14.4, "resistivity_times_mean_free_path_along_worst_axis_1e-16_ohm_m2": 44.2}, "ground_state": {"method": "r²SCAN", "program": "dft", "energy_above_hull_meV_per_atom": 3, "magnetic_order": "none"}, "notes_on_the_results": {"notes": ["The plasma frequency is 3.92 eV along b, 3.67 along a and 2.29 along c, with a root mean square of 3.37. On their own k-mesh, these sums have 0.58 states per eV and atom at the Fermi level.", "The resistivity times λ is 14.4 × 10⁻¹⁶ Ω m² along a, 14.5 along b and 44.2 along c, with a harmonic mean of 18.6."]}, "run_times": {"this_property": ["r²SCAN single point with band energies (8 atoms, 252 k-points, bands at 90 k-points): 36 s on 4 vCPUs (AMD EPYC).", "r²SCAN single point with band energies, 2 runs (8 atoms, 252 k-points): 17 s (bands at 225 k-points) and 21 s (bands at 320 k-points) on 16 vCPUs (AMD EPYC).", "BoltzTraP2, band interpolation and Boltzmann transport, 2 runs (8 atoms, 6 bands): 5 s (90 irreducible k-points) and 5 s (225 irreducible k-points) on 4 vCPUs (AMD EPYC).", "Together these used 13 vCPU-minutes."]}}